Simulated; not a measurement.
{"formula": "Na6VF8", "space_group": "Fm-3m", "property": "refractive index and optical absorption", "method": {"name": "r²SCAN+U by independent particles, moved to HSE06's gap, without excitons, local fields, phonons or spin–orbit coupling", "program": "dft", "known_error": "We have no test on magnets, and in our tests on 54 other crystals with direct gaps over 1.2 eV, it missed the refractive index measured below the gap by 3% on average."}, "notes": ["In a magnet one shift for all transitions is crude, and those within an ion's own shell, which colour many such crystals, are missing.", "The onsets share the error of HSE06's gap. In our tests on 44 magnetic insulators of 3d metals, HSE06 missed the measured gap, mostly an edge of absorption, by 0.7 eV on average, and was usually too wide.", "The remaining notes are on the crystal's structure and ground state.", "In our tests on five chlorides and bromides, the gap in r²SCAN with a U was up to 1.5 eV too narrow. We have tested no fluoride, whose gap may be several eV too narrow.", "r²SCAN+U can choose the wrong magnetic order, or give one to a crystal that really has none."], "caution": "The crystal's structure or ground state is in some doubt; see the notes after the results.", "values": {"refractive_index_at_long_wavelengths": 1.36, "electronic_permittivity": 1.86, "refractive_index_at_589_nm": 1.37, "abbe_number": 85, "onset_of_direct_absorption_at_1_per_μm_eV": 7.69, "onset_above_band_gap_eV": 4.56, "onset_of_direct_absorption_at_10_per_μm_eV": 8.72, "direct_absorption_at_589_nm_per_μm": 0, "efficiency_of_an_ideal_solar_cell_0.5_μm_thick_by_direct_absorption_percent": 0.0}, "structure": {"cell": {"a": 9.2}, "sites": [["Na", "24d", 0, 0.25, 0.25], ["V", "4a", 0, 0, 0], ["F", "8c", 0.25, 0.25, 0.25], ["F", "24e", 0.226, 0, 0]], "relaxed_in": "r²SCAN+U (U = 1 eV on V)", "starting_structure": "a calculated one from the Alexandria database"}, "ground_state": {"method": "r²SCAN+U", "program": "dft", "energy_above_hull_meV_per_atom": 6, "magnetic_order": "ferromagnetic", "kind_of_order_is_decided_in_this_method": false}, "notes_on_the_results": {"notes": ["Every transition is moved up by 0.94 eV, which makes the least direct gap 3.17 eV, as in HSE06. The band gap in HSE06 is 3.13 eV, and without phonons nothing is absorbed between the two.", "The transition across r²SCAN+U's least direct gap, at Γ, is forbidden or nearly so: its Kane energy 2|p|²/m is under 0.01 eV. No transition at that point up to 3.0 eV higher has a mean Kane energy of 1 eV.", "Direct absorption that is under 1 per μm, but can still matter in a thick piece, begins at the least direct gap of 3.17 eV.", "Sunlight (AM1.5G) offers 1.3 mA/cm² above the band gap of 3.13 eV, of which a film 500 nm thick on a mirror, with no reflection at its front, absorbs 0.0. With only the radiative loss of a perfect absorber with that gap, a film's efficiency would be 0.0%.", "The remaining notes are on the crystal's structure and ground state.", "The magnetic order is undecided, since the lowest states are too close to rank with confidence.", "The gap depends on the order: in r²SCAN+U and on the same k-points, another state, with opposed spins and no net moment, has a gap that is 0.09 eV wider."]}, "run_times": {"this_property": ["HSE06 single point with band energies (15 atoms, 4×4×4 k-mesh, bands at 1 k-point, spin-polarised): 54 s on 16 vCPUs (Intel Xeon).", "r²SCAN+U single point with independent-particle optics (15 atoms, 6×6×6 k-mesh, 112 bands, k·p interpolation between the k-points, spin-polarised): 42 s on 4 vCPUs (Intel Xeon).", "r²SCAN+U single point with independent-particle optics (15 atoms, 6×6×6 k-mesh, 1 k-point for the optics, 27 empty bands, spin-polarised): 39 s on 4 vCPUs (Intel Xeon).", "Together these used 20 vCPU-minutes."]}}